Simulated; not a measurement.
{"formula": "MgMoO4", "space_group": "C2/m", "property": "an error bar on a formation energy", "method": {"name": "BEEF-vdW's ensemble, starting from the crystal as relaxed in r²SCAN", "program": "VASP 6.6.1", "settings": {"compare": "elements"}, "run_in": "BEEF-vdW", "as_run": ["Energies in BEEF-vdW, by VASP. Each spread is one standard deviation over its ensemble of functionals, with the structures and densities held.", "The crystal was relaxed again in BEEF-vdW, without spin, as its ground state had no moments, and its volume grew by 5.3%."], "by_quantity": ["formation energy: BEEF-vdW, with its ensemble's spread"], "in_general": "The crystal, its elements and competing phases are relaxed in BEEF-vdW, which has an ensemble of variants (Wellendorff et al., 2012). All variants are GGAs with the same dispersion, so their spread misses shared errors. Of our 124 nonmagnetic compounds, 65% had a measured enthalpy within one spread. BEEF-vdW's formation enthalpies averaged 0.18 eV per atom too shallow for insulators, 0.12 for carbides, nitrides and borides, and about right for intermetallics. VASP gives the energies, their parts, forces and stresses, and ASE makes the ensemble's members from the parts. Our own scripts step the structures to their minima, take differences between phases, and work out the members' spread and shares."}, "notes": ["Energies in BEEF-vdW, by VASP. Each spread is one standard deviation over its ensemble of functionals, with the structures and densities held.", "It wasn't set against any competing phase."], "structure": {"cell": {"a": 10.289, "b": 9.276, "c": 7.042, "beta": 107.12}, "sites": [["Mg", "4g", 0, 0.1793, 0], ["Mg", "4i", 0.201, 0, 0.3579], ["Mo", "4h", 0, 0.2496, 0.5], ["Mo", "4i", 0.2697, 0, 0.905], ["O", "4i", 0.1407, 0, 0.0392], ["O", "4i", 0.1995, 0, 0.6453], ["O", "8j", 0.0417, 0.1527, 0.3037], ["O", "8j", 0.1343, 0.3441, 0.0282], ["O", "8j", 0.1419, 0.3555, 0.6084]], "relaxed_in": "r²SCAN", "starting_structure": "a measured one from the Crystallography Open Database"}, "values": {"formation_energy_in_BEEF-vdW_in_eV_per_atom": -2.363, "spread_of_the_formation_energy_over_BEEF-vdW's_ensemble_in_eV_per_atom": 0.241}, "notes_on_the_results": {"notes": ["The crystal was relaxed again in BEEF-vdW, without spin, as its ground state had no moments, and its volume grew by 5.3%.", "Formation energy: −2.363 eV per atom, with a spread of 0.241, from hcp Mg (space group P6_3/mmc), bcc Mo (space group Im-3m) and O₂ molecules."], "on_the_method": {"uncertainty_of_the_calculation": {"formation energy": "0.24 eV per atom"}}}, "run_times": {"this_calculation": ["VASP, BEEF-vdW single point, 2 runs (24 atoms): 86 s (18 k-points, light settings) and 3.5 min (60 k-points) on 32 vCPUs (AMD EPYC).", "The learned potential PET-OMat, finite-difference Hessian to precondition DFT's relaxation (24 atoms): 16 s on 4 vCPUs (Intel Xeon).", "VASP, BEEF-vdW relaxation (24 atoms, 18 k-points, 5 steps): 5.3 min on 32 vCPUs (AMD EPYC).", "VASP, BEEF-vdW single point with its error ensemble (24 atoms, 60 k-points): 2.8 min on 32 vCPUs (Intel Xeon).", "VASP, BEEF-vdW single point with its error ensemble, 3 runs: from 14 s (1 atom, 19×19×19 k-mesh) to 4.4 min (2 atoms, 1 k-point, spin-polarised) on 16 vCPUs (AMD EPYC), summing to 5.1 min.", "Together these used 8.3 vCPU-hours."]}}